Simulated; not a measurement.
{"formula": "Sr3Au4Zn4", "space_group": "Immm", "property": "optical response and colour of a metal", "method": {"name": "r²SCAN", "program": "dft", "known_error": "In our tests on 21 metals, its reflectance near 633 nm missed the measured one by 4 percentage points in the median, but by 19 to 28 in copper, TiN and AuAl₂, and in an earlier test by 38 in VN."}, "notes": ["The spectrum is that of independent particles, without local fields or spin–orbit coupling. The free electrons' damping isn't calculated, but taken as 0.1 eV. The transitions between bands are smeared by 0.1 eV, and their lifetimes, which would smooth peaks and dips, are left out.", "A reflectance is a flat surface's at normal incidence, and the colour is that of its mirror reflection in daylight. They and ε are means over polarisations. The film is free-standing and has that mean ε, and the sunlight is AM1.5G. The sphere is far smaller than the wavelength, and a value for a range is a mean over photon energy.", "r²SCAN puts the filled d bands of Au too high, so any transitions from them begin too low, in a true metal by some tenths of an eV.", "The lowest plasmon is taken as the first energy at which ε₁ rises through zero with an ε₂ under 2, or under 5 if that zero is sharp. The strongest peak of energy loss can lie far higher."], "values": {"unscreened_plasma_energy_of_free_electrons_eV": 4.62, "least_unscreened_plasma_energy_over_polarisations_eV": 4.34, "polarisation_of_plasmon_and_onset": "along b", "lowest_plasmon_eV": 4.25, "interband_onset_eV": null, "width_of_clear_window_above_plasmon_eV": 0.0, "reflectance_percent": {"450 nm": 62, "550 nm": 61, "633 nm": 66, "650 nm": 68}, "permittivity_at_633_nm": {"ε1": -11, "ε2": 12}, "interband_ε2": {"0.5 eV": 107, "0.75 eV": 49, "1 eV": 25, "1.25 eV": 16, "1.5 eV": 16, "2 eV": 11, "3 eV": 5.0, "5 eV": 4.5}, "plasmonic_quality_−ε1/ε2_at_633_nm": 0.89, "colour_CIELAB": {"L*": 83, "a*": 4, "b*": 0, "C*": 4}, "sunlight_absorbed_by_an_opaque_piece_percent": 30, "daylight_through_a_10_nm_film_percent": 36, "width_of_hyperbolic_range_eV": 0.0, "absorption_of_a_small_sphere_in_water_um2_per_um3": {"400 to 700 nm": 26, "700 to 1350 nm": 5.4}, "mean_interband_ε2_from_800_to_2500_nm": 36}, "structure": {"cell": {"a": 4.263, "b": 4.475, "c": 26.964}, "sites": [["Sr", "2a", 0, 0, 0], ["Sr", "4j", 0.5, 0, 0.3515], ["Au", "4i", 0, 0, 0.4476], ["Au", "4j", 0.5, 0, 0.1952], ["Zn", "4i", 0, 0, 0.2511], ["Zn", "4j", 0.5, 0, 0.0994]], "relaxed_in": "r²SCAN", "starting_structure": "a calculated one from the Open Quantum Materials Database"}, "ground_state": {"method": "r²SCAN", "program": "dft", "energy_above_hull_meV_per_atom": 0, "magnetic_order": "none"}, "notes_on_the_results": {"notes": ["The free electrons' plasma energy is 4.62 eV (4.3 along a, 5.1 along b and 4.4 along c). The plasmon is given for light polarised along b, where the crystal conducts best. With the transitions between bands, the lowest plasmon lies at 4.25 eV, where that polarisation's ε₁ rises through zero and ε₂, with the free electrons' part, is 1.9. By axis, the lowest plasmons are: none under 8 eV (a zero at 3.93 eV is too damped) along a, 4.25 eV along b and 4.14 eV along c.", "Up to 8 eV, the mean ε₂ of the transitions between bands has a local peak of 4.6 at 4.9 eV. For light polarised along b, the ε₂ of the transitions between bands is already over 1 at 0.3 eV, the lowest energy that is looked at, so no onset is given. It is over 1 at the plasmon, so no clear window, in which it would stay under 1, opens there.", "At 633 nm, by axis, ε is −5.3 + 6.4i along a, −11 + 12i along b and −16 + 18i along c. Depending on the polarisation, it reflects 58% along a, 69% along b and 72% along c, a contrast of 14 points.", "Between 0.5 and 5 eV, a small sphere of it in water absorbs with its most prominent peak at 3.72 eV, where its cross-section for each volume is 141 μm² per μm³ and ε is −3.3 + 1.8i for the polarisation that absorbs most. The sphere's plasmon needs ε₁ near −3.5 and a small ε₂.", "From 4.73 eV to 6.87 eV, ε₁ is negative for one polarisation and positive for another, and that is the widest of several such stretches. But to count as hyperbolic it has to be larger in size than ε₂ in both, and no such range is 0.05 eV wide. Within that stretch it comes nearest at 4.93 eV, where ε is 0.98 + 4.4i along a, 1.1 + 4.5i along b and −1.2 + 4.9i along c."]}, "run_times": {"this_property": ["r²SCAN single point with independent-particle optics (11 atoms, 240 k-points, 168 bands, k·p interpolation between the k-points): 3.0 min on 4 vCPUs (AMD EPYC)."]}}